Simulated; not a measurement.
{"formula": "Ba4Sb6O19", "space_group": "I23", "property": "point defect", "of": {"defect": "Si on Sb's site"}, "method": {"name": "r²SCAN supercell at one k-point, searched from several starting structures in PBEsol, corrected for its size, and set against HSE06's band edges", "program": "VASP 6.6.1, with our DFT code for the band edges and the permittivity, and pydefect 0.10.1 for the correction", "known_error": "Twenty-four acceptors' levels were 0.26 eV from measured ones on average, and mostly too deep, and localised holes were up to 0.8 eV too deep; formation energies were 0.5 eV off for Schottky and Frenkel pairs, nearly all in halides, and a like calculation of neutral oxygen vacancies was 0.8 eV off."}, "notes": ["O₂ is taken as no richer than at 1000 K and 1 bar, and all else is at 0 K.", "The remaining notes are on the crystal's structure and ground state.", "The gap in r²SCAN is typically 20 to 30% too narrow, by our tests."], "caution": "Some of these results are doubtful; see the notes after them.", "structure": {"cell": {"a": 9.558}, "sites": [["Ba", "8c", 0.1518, 0.1518, 0.1518], ["Sb", "12e", 0.1596, 0.5, 0], ["O", "2a", 0, 0, 0], ["O", "12d", 0.363, 0, 0], ["O", "24f", 0.0179, 0.2907, 0.6575]], "relaxed_in": "r²SCAN", "starting_structure": "a calculated one from the Alexandria database"}, "values": {"host_band_gap_eV": 2.78, "stable_charges": [0, -1], "further_charges_may_be_stable": true, "transition_levels": [{"charges": "0/-1", "above_valence_band_eV": 1.37, "below_conduction_band_eV": 1.4, "kind": "hole localised at the defect"}], "formation_energy_with_fermi_level_at_valence_band_top_eV": {"0": 2.88, "-1": 4.25}, "formation_energy_with_fermi_level_in_mid_gap_eV": 2.87, "growth_for_these_energies": {"favours_the_defect": "most", "chemical_potentials_from_elements_at_0_K_eV": {"Si": -8.15, "Sb": -3.46}, "in_equilibrium_with": ["O₂ gas at 1000 K and 1 bar", "solid BaSb₂O₆ from the Materials Project", "solid Ba₂SiO₄ from the Materials Project"]}, "unpaired_electrons": {"0": 1, "-1": 0}, "capture_of_a_carrier": {"charge_before": 0, "captures": "electron", "zero_phonon_line_eV": 1.4, "relaxation_energy_eV": 0.86, "mean_phonon_energy_meV": 25, "huang_rhys_factor": 35.0, "classical_barrier_to_nonradiative_capture_eV": 0.09, "emission_peak_if_radiative_eV": 0.54, "emission_width_at_300_K_eV": 0.51}}, "ground_state": {"method": "r²SCAN", "program": "our DFT code", "energy_above_hull_meV_per_atom": 0, "magnetic_order": "none"}, "notes_on_the_results": {"notes": ["Charges from +1 to −1 were calculated, in a supercell of 58 atoms whose images lie 9.6 Å apart. There, at one k-point, VASP relaxed seven defect structures with PBEsol, and then, with r²SCAN, the best at each charge that the defect held. A relaxation stops, often at its first step in the second functional, once it is predicted to gain under 4 meV more in the first or 8 meV in the second, and that gain is counted. One that runs out of steps may have up to 50 meV left. The size correction (after Kumagai and Oba) uses a static permittivity of 10.2.", "Aligned by the mean electrostatic potential, HSE06's valence-band top lies 0.72 eV below r²SCAN's, and its conduction-band bottom 0.32 eV above r²SCAN's, whose gap is 1.74 eV with the supercell's settings. These values leave out spin–orbit coupling, which narrows the ground state's gap by 0.02 eV. Unless it is said below, a deep level stays put while those edges move, so its depth changes by that edge's shift.", "At the level (0/−1) the hole is localised on a single O (one with 4 Ba neighbours). Its energy is taken from the orbital that it empties, in the distorted cell with that orbital filled, since r²SCAN would spread it out, and moves with the valence-band top from r²SCAN to HSE06. It isn't known whether the defect can turn positive, since no starting structure put a second hole into the first one's distortion.", "At a charge of −1, it has 6 O at 1.80 to 1.88 Å, where Sb had 6 O at 1.97 to 2.01 Å. At a charge of 0 the defect has the localised hole. 87% of its orbital is on one O. The O's 4 bonds to Ba, of 2.52 to 2.57 Å, lengthen by between 0.14 and 0.19 Å.", "At a charge of 0 the defect can capture an electron from the conduction-band bottom, which frees 1.40 eV. The atoms then move, by 4.0 amu^½ Å in mass-weighted distance, and give 0.86 eV to phonons, so the emission peaks at 0.54 eV. Of that relaxation, 0.29 eV is the correction for the cell's size, mostly for the ions' polarisation beyond it. The motion and its forces are only those within the cell. By the forces that set off that motion, the phonons' mean energy is 25 meV, and so the Huang–Rhys factor is 35. That makes the band 0.34 eV wide at half its height in the cold, and 0.51 eV at 300 K. The two states' parabolas cross 0.09 eV up, which is the classical barrier to capture without light. Any error in HSE06's gap passes into these energies. Stiff modes rule the phonons' mean energy, so the Huang–Rhys factor is a lower bound. In our tests in GaN, this method's emission peaks were 0.15 to 0.9 eV too low.", "By this method a hole also traps itself in the perfect crystal, by 0.92 eV, so no more than the rest of its depth binds it to the defect.", "With the Fermi level at the valence-band top, the formation energy is 4.68 eV at a charge of +1. By these runs that charge is never stable, and in a larger cell the defect may not keep it.", "Only the nearest neighbours are listed, so longer bonds may be left out. HSE06 often makes so wide a gap too narrow, by a few tenths of an eV or, in the widest, by over 2 eV, so levels may lie further from one edge or both than is given, and one just inside the true gap may be missed. The edges' error also passes into the formation energies of charged states, and of those with a shallow or localised carrier."]}, "run_times": {"this_property": ["Our DFT code, HSE06 single point (29 atoms, 3×3×3 k-mesh): 60 s on 16 vCPUs (Intel Xeon).", "Our DFT code, r²SCAN single point with band energies (29 atoms, 4×4×4 k-mesh, bands at 4 k-points): 27 s on 4 vCPUs (Intel Xeon).", "Our DFT code, r²SCAN DFPT Γ-point phonons, permittivity and Born charges with their ground state (29 atoms, 32 k-points, 32-point k-mesh for the field's response in a reduced basis): 14 min on 16 vCPUs (Intel Xeon).", "pydefect, finite-size charge corrections, 11 runs: 2 to 3 s each on 4 vCPUs (AMD EPYC), summing to 28 s.", "Its runs, timed or not, include those on the perfect crystal, and any on an element, but not those behind its hull of competing phases."]}}